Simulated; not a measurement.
{"formula": "Tl3RhO3", "space_group": "P2_1/m", "property": "relaxed structure and formation energy", "method": {"name": "r²SCAN+rVV10", "program": "our DFT code", "known_error": "On crystals of molecules or chains in our tests, it missed measured formation enthalpies by 0.07 eV per atom and volumes by 3% on average. Its competing phases and elements may have used any of our builds. Put on one zero, their energies agreed within 0.13 meV per atom in nine of ten, but about one magnetic run in fifty ended in another state."}, "notes": ["A learned potential took the relaxation's first steps, and DFT finished it. No distortion of lower symmetry was looked for, except any that an order of spins or orbitals brings, so the crystal may be unstable against one.", "The values with spin–orbit coupling rest on a further run, with no atom moved. All the others leave it out. In our tests on six compounds, our DFT code and VASP differed by 0.01 eV per atom on average in the coupling's effect on the formation energy.", "The hull is built from a list of measured and predicted phases of these elements, in the same method. Most of those were relaxed by a learned potential and then loosely by DFT, which in a few left the potential's cell as it was.", "In our tests the cohesive energies of 22 transition metals missed by 0.4 eV per atom on average, and a compound carries its elements' errors in proportion.", "Without spin–orbit coupling, which lowers free atoms of Tl, Pb, Bi and Po, the cohesive energy is too high.", "A label such as Tl1 counts that element's sites, in the structure's order.", "The formation energy is relative to hcp Tl, fcc Rh and O₂ molecules.", "Our list of phases has no other structure of this formula, so none was compared."], "caution": "Some of these results are doubtful; see the notes after them.", "values": {"formation_energy_eV_per_atom": -0.777, "energy_above_hull_meV_per_atom": 0, "cohesive_energy_eV_per_atom": 3.84, "band_gap_eV": 0.0, "states_at_fermi_level_per_eV_per_atom": 0.05, "unenhanced_sommerfeld_coefficient_mJ_per_K2_per_mol_of_atoms": 0.12, "density_g_per_cm3": 10.24, "volume_Å3_per_atom": 17.7, "magnetic_order": "none", "formation_energy_with_spin_orbit_eV_per_atom": -0.732, "band_gap_with_spin_orbit_eV": 0.0, "states_at_fermi_level_with_spin_orbit_per_eV_per_atom": 0.08, "dimensions_of_bonding": 1, "is_polar": false, "nearest_neighbours_Å": {"Rh–O": 2.06, "Tl–O": 2.34}, "neighbours": {"Tl1": "3 O (2 at 2.41 and 1 at 2.72 Å, the nearest two 85° apart) [TlO₃, with angles of 73 and 85°; 1 more O at 3.15 Å]", "Tl2": "3 O (1 at 2.34 and 2 at 2.65 Å) [distorted TlO₃ trigonal pyramid]", "Tl3": "3 O (1 at 2.45 and 2 at 2.52 Å) [distorted TlO₃ trigonal pyramid]", "Rh": "6 O (3 at 2.06, 1 at 2.08 and 2 at 2.10 Å) [RhO₆ octahedron, angles 77 to 104°]", "O1": "1 Rh at 2.06 Å and 4 Tl (2 at 2.41 and 2 at 2.52 Å)", "O2": "3 Rh (1 at 2.08 and 2 at 2.10 Å) and 3 Tl (2 at 2.65 and 1 at 2.72 Å)", "O3": "2 Rh at 2.06 Å (104° apart) and 2 Tl at 2.34 and 2.45 Å"}, "shortest_distances_of_other_pairs_Å": {"Rh–Rh": 3.12, "Tl–Tl": 3.26, "Tl–Rh": 3.38}, "lowest_mixture_of_other_formulas": [{"formula": "Tl2O", "space_group": "R-3m", "share_of_atoms": 0.643, "formation_energy_eV_per_atom": -0.68, "structure_is_from": "the Materials Project"}, {"formula": "Rh2O3", "space_group": "Pbcn", "share_of_atoms": 0.357, "formation_energy_eV_per_atom": -0.944, "structure_is_from": "the Materials Project"}], "energy_above_that_mixture_meV_per_atom": -3}, "structure": {"cell": {"a": 7.63, "b": 3.256, "c": 9.974, "beta": 91.23}, "sites": [["Tl", "2e", 0.1293, 0.25, 0.3684], ["Tl", "2e", 0.6458, 0.25, 0.8878], ["Tl", "2e", 0.6558, 0.25, 0.3475], ["Rh", "2e", 0.0925, 0.25, 0.8887], ["O", "2e", 0.096, 0.25, 0.6826], ["O", "2e", 0.0804, 0.25, 0.0971], ["O", "2e", 0.7411, 0.25, 0.1123]], "relaxed_in": "r²SCAN+rVV10", "before_relaxation": {"source": "a guess, made by putting other elements into another crystal's structure, and relaxing or resizing it with learned potentials", "space_group": "P2_1/m", "cell": {"a": 8.067, "b": 3.268, "c": 10.441, "beta": 93.99}, "sites": [["Tl", "2e", 0.145, 0.25, 0.3597], ["Tl", "2e", 0.6529, 0.25, 0.8947], ["Tl", "2e", 0.6962, 0.25, 0.3285], ["Rh", "2e", 0.078, 0.25, 0.8933], ["O", "2e", 0.0694, 0.25, 0.6967], ["O", "2e", 0.0829, 0.25, 0.0923], ["O", "2e", 0.7645, 0.25, 0.107]]}}, "notes_on_the_results": {"notes": ["The states at the Fermi level are averaged over about 0.1 eV. Its bands overlap so little that this average may be what gives it most of them, so they and the Sommerfeld coefficient are only rough.", "Through its 3 O, Tl1 shares edges with 1 Tl and 2 Rh, and corners with 6 Tl (Tl–O–Tl 82 to 161°) and 1 Rh. Through its 3 O, Tl2 shares edges with 3 Rh, and corners with 5 Tl (Tl–O–Tl 76 to 146°) and 2 Rh. Through its 3 O, Tl3 shares edges with 1 Tl and 2 Rh, and corners with 5 Tl (Tl–O–Tl 80 to 161°). Through its 6 O, Rh shares edges with 7 Tl and 4 Rh, and corners with 3 Tl.", "The strongest bonds, judged by their lengths, form chains, and the shortest contact between those is Tl–O at 3.15 Å.", "No lower state came from starting with parallel spins.", "Any gap is under 0.05 eV, as the valence and conduction bands touch or nearly do. They are at most 0.01 eV apart.", "With spin–orbit coupling it has no gap, as the valence and conduction bands touch.", "Its bands, in r²SCAN+rVV10, touch or overlap only slightly, and that functional can close a real gap."]}, "run_times": {"relaxation_and_ground_state": ["The learned potential PET-MAD, first guess at the structure, which DFT may not use (14 atoms): 10 s on 4 vCPUs (Intel Xeon).", "Our DFT code, r²SCAN+rVV10 single point (14 atoms, 36 k-points, spin-polarised): 17 s on 4 vCPUs (Intel Xeon).", "Our DFT code, r²SCAN+rVV10 single point, 3 runs (14 atoms, 140 k-points, light settings): from 3 s to 17 s (spin-polarised) on 16 vCPUs, summing to 26 s.", "Our DFT code, r²SCAN+rVV10 relaxation, 3 runs (14 atoms): from 14 s (144 k-points, 5 steps) to 43 s (360 k-points, 3 steps) on 16 vCPUs (Intel Xeon), summing to 76 s.", "Our DFT code, r²SCAN+rVV10 single point with band energies, 3 runs (14 atoms, 168 k-points): from 6 s (bands at 43 k-points) to 17 s (bands at 40 k-points) on 16 vCPUs, summing to 40 s.", "Our DFT code, r²SCAN+rVV10 single point with density of states (14 atoms, 108 k-points, 864-point k-mesh for the density of states): 30 s on 16 vCPUs (Intel Xeon).", "Our DFT code, r²SCAN+rVV10+SOC single point with density of states (14 atoms, 108 k-points, 864-point k-mesh for the density of states): 3.5 min on 16 vCPUs (AMD EPYC).", "Our DFT code, r²SCAN+rVV10+SOC single point with band energies (14 atoms, 108 k-points, bands at 16 k-points): 28 s on 16 vCPUs (AMD EPYC).", "Together these used 1.8 vCPU-hours."]}}